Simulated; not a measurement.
{"formula": "Sr4Bi2S", "space_group": "Cmce", "property": "Seebeck coefficient against doping and temperature", "of": {"carriers": "electrons"}, "method": {"name": "Boltzmann equation at a constant relaxation time, on r²SCAN's bands with spin–orbit coupling and without rVV10", "program": "The DFT code and BoltzTraP2 26.3.1", "known_error": "In our tests on 18 doped crystals with gaps under 1 eV in r²SCAN, it missed 76 measured coefficients by 24 μV/K in the median, and nine in ten by under 100. Our checks add no k-points between the lines that a note describes, so a value can occasionally be off by several times what they show, above all where many bands cross near an edge, as in a supercell."}, "notes": ["Each mass is that of one parabolic band with as many electrons and the same conductivity or Seebeck coefficient. Those are of the electrons alone, and count the undoped crystal's own among them.", "The values without an axis are for grains of all orientations side by side.", "While one sign of carrier conducts, the coefficient depends on how the relaxation time changes with energy, and not on its length. The second set of values has scattering in proportion to the density of states, which in doped crystals missed measurements by more, nearly always falling short, and sometimes had the wrong sign.", "Doping only moves the Fermi level in the static crystal's bands, which is crude at 10²¹ per cm³. Phonon drag and polarons are left out, and whether the crystal can be so doped or so heated isn't calculated.", "The remaining notes are on the crystal's structure and ground state.", "The ground state's two gaps alone don't show whether spin–orbit coupling has inverted the bands.", "Without spin–orbit coupling, the gap in r²SCAN+rVV10 of a compound of Pb, Bi or Po can be far wider than the real one, as it is in PbTe and Bi₂Te₃.", "With spin–orbit coupling a gap in r²SCAN+rVV10 is usually too narrow, unless the bands are inverted, so it needn't be nearer the real one than the gap without."], "caution": "Some of these results are doubtful; see the notes after them.", "structure": {"cell": {"a": 7.555, "b": 16.947, "c": 8.195}, "sites": [["Sr", "8e", 0.25, 0.0196, 0.25], ["Sr", "8f", 0, 0.1776, 0.9238], ["Bi", "8f", 0, 0.1327, 0.5249], ["S", "4a", 0, 0, 0]], "relaxed_in": "r²SCAN+rVV10", "starting_structure": "a calculated one from the Alexandria database"}, "values": {"net_doping_per_cm3": [1e+18, 1e+19, 1e+20, 1e+21], "seebeck_coefficient_microvolt_per_K": {"300 K": [-232, -86, -50, null], "600 K": [-341, -171, -96, null], "900 K": [-382, -258, -146, null]}, "seebeck_coefficient_with_scattering_by_density_of_states_microvolt_per_K": {"300 K": [-175, -35, 33, null], "600 K": [-261, -85, 33, null], "900 K": [-313, -144, 3, null]}, "seebeck_coefficient_by_axis_microvolt_per_K": {"a": {"300 K": [-226, -77, -51, null], "600 K": [-329, -159, -114, null], "900 K": [-369, -262, -177, null]}, "b": {"300 K": [-233, -87, -35, null], "600 K": [-337, -164, -61, null], "900 K": [-343, -231, -95, null]}, "c": {"300 K": [-236, -91, -58, null], "600 K": [-351, -183, -107, null], "900 K": [-417, -274, -156, null]}}, "conductivity_over_relaxation_time_1e18_per_ohm_m_s": {"300 K": [0.2, 1.6, 8.0, null], "600 K": [0.15, 1.3, 7.2, null], "900 K": [0.13, 0.96, 6.0, null]}, "conductivity_over_relaxation_time_by_axis_1e18_per_ohm_m_s": {"a": {"300 K": [0.17, 1.3, 4.9, null], "600 K": [0.12, 1.0, 4.9, null], "900 K": [0.1, 0.73, 4.6, null]}, "b": {"300 K": [0.18, 1.5, 6.9, null], "600 K": [0.14, 1.2, 5.7, null], "900 K": [0.11, 0.82, 4.4, null]}, "c": {"300 K": [0.24, 2.0, 12, null], "600 K": [0.2, 1.7, 11, null], "900 K": [0.17, 1.3, 9.1, null]}}, "undoped_seebeck_coefficient_microvolt_per_K": {"300 K": -564, "600 K": -354, "900 K": -263}, "undoped_seebeck_coefficient_with_scattering_by_density_of_states_microvolt_per_K": {"300 K": -989, "600 K": -536, "900 K": -362}, "undoped_seebeck_coefficient_by_axis_microvolt_per_K": {"a": {"300 K": -491, "600 K": -292, "900 K": -206}, "b": {"300 K": null, "600 K": -240, "900 K": -173}, "c": {"300 K": -917, "600 K": -504, "900 K": -372}}, "undoped_conductivity_over_relaxation_time_1e18_per_ohm_m_s": {"300 K": 2.6e-06, "600 K": 0.004, "900 K": 0.061}, "undoped_conductivity_over_relaxation_time_by_axis_1e18_per_ohm_m_s": {"a": {"300 K": 2.3e-06, "600 K": 0.0034, "900 K": 0.05}, "b": {"300 K": 2.8e-06, "600 K": 0.0041, "900 K": 0.058}, "c": {"300 K": 2.7e-06, "600 K": 0.0045, "900 K": 0.075}}, "undoped_carriers_of_each_sign_per_cm3": {"300 K": 9600000000000.0, "600 K": 2e+16, "900 K": 4.6e+17}, "fermi_level_above_the_conduction_band_bottom_eV": {"300 K": [0.0, 0.11, 0.32, null], "600 K": [-0.07, 0.08, 0.28, null], "900 K": [-0.17, 0.0, 0.23, null]}, "conductivity_mass_in_electron_masses": {"300 K": [0.14, 0.18, 0.35, null], "600 K": [0.18, 0.21, 0.39, null], "900 K": [0.27, 0.29, 0.47, null]}, "seebeck_mass_in_electron_masses": {"300 K": [0.13, 0.14, 0.36, null], "600 K": [0.15, 0.17, 0.37, null], "900 K": [0.22, 0.24, 0.42, null]}, "highest_power_factor_over_relaxation_time_1e10_W_per_m_K2_s": {"300 K": 2.4, "600 K": 8.9, "900 K": 19}, "doping_at_that_power_factor_per_cm3": {"300 K": 3e+20, "600 K": 7e+20, "900 K": 8e+20}, "seebeck_coefficient_at_that_power_factor_microvolt_per_K": {"300 K": -39, "600 K": -63, "900 K": -90}, "with_a_coefficient_of_at_least_100_microvolt_per_K": {"highest_power_factor_over_relaxation_time_1e10_W_per_m_K2_s": {"300 K": 1.3, "600 K": 6.2, "900 K": 18}, "doping_at_that_power_factor_per_cm3": {"300 K": 4e+18, "600 K": 8e+19, "900 K": 5e+20}, "seebeck_coefficient_at_that_power_factor_microvolt_per_K": {"300 K": -134, "600 K": -100, "900 K": -100}}, "gap_of_these_bands_eV": 0.64}, "ground_state": {"method": "r²SCAN+rVV10", "program": "dft", "energy_above_hull_meV_per_atom": 58, "magnetic_order": "none"}, "notes_on_the_results": {"notes": ["The undoped crystal's own electrons and holes change the coefficient by 10 μV/K or more up to 10¹⁸ per cm³ at 900 K, and the second set's often at heavier doping and lower temperature too. Those values hang on the gap, and on giving electrons and holes the same relaxation time. r²SCAN usually makes a gap too narrow. HSE06 gives these bands a gap of 0.62 eV.", "The bands have a gap of 0.64 eV, against a gap of 1.02 eV without spin–orbit coupling.", "Within 0.3 eV of their bottom, the conduction bands have minima at Γ (one valley).", "The sums count the calculated bands' states within 1.2 eV of the band edges, with BoltzTraP2's limit on the Fermi function's argument (fd._FD_XMAX) set to 60. For the second set, our script finds the mean squared velocity at each energy in bins of 0.005 meV, on up to eight randomly shifted k-meshes.", "BoltzTraP2 interpolated the bands from 201 k-points that symmetry leaves distinct, and misses further points near the edges by about 2 meV. The crystal's lattice planes lie up to 8.5 Å apart, so each k-point near a band edge was put on a line of 12 across the zone, at right angles to those planes. As a check, the sums were repeated with lines of half as many, and with a Fourier series that is smoother from one line to the next, each time with other random shifts. That changes the given tables of Seebeck coefficients and conductivities by 3% or less, with a coefficient's size taken as at least 86 μV/K and at most 500. Any that it changes by over 5%, or doesn't give, is null, as is an axis's coefficient wherever its conductivity is. So is any mass or power factor that rests on one, or itself changes by over 10%, or whose best doping isn't settled.", "The undoped values hang on the gap, and the coefficient above all on the assumption that electrons and holes have the same relaxation time. At 300 and 600 K they hold only for a perfect crystal, since a real one's defects can outnumber so few carriers.", "A Seebeck coefficient is also null where the Fermi level would lie over 0.5 eV beyond the gap, which wasn't calculated.", "The highest power factor is sought among the dopings of 10¹⁷ to 10²¹ per cm³ that give the coefficient the carriers' own sign, and leave the Fermi level within 0.5 eV of the gap. At 600 and 900 K it is still rising at one of those limits. At 300, 600 and 900 K its coefficient is under 100 μV/K in size, so the carriers' own conduction of heat would leave a poor thermoelectric."]}, "run_times": {"this_property": ["r²SCAN single point, 2 runs (14 atoms): 13 s (3×3×3 k-mesh) and 24 s (90 k-points) on 4 vCPUs (AMD EPYC).", "r²SCAN single point with band energies (14 atoms, 3×3×3 k-mesh, bands at 53 k-points): 8 s on 16 vCPUs (AMD EPYC).", "r²SCAN single point with band energies, 3 runs (14 atoms, 3×3×3 k-mesh): from 14 s (bands at 6 k-points) to 18 s (bands at 9 k-points) on 4 vCPUs (AMD EPYC), summing to 48 s.", "r²SCAN+SOC single point with band energies, 4 runs (14 atoms, 3×3×3 k-mesh): from 27 s (bands at 13 k-points) to 80 s (bands at 41 k-points) on 16 vCPUs (Intel Xeon), summing to 2.8 min.", "r²SCAN+SOC single point with band energies (14 atoms, 3×3×3 k-mesh, bands at 153 k-points): 3.9 min on 16 vCPUs (Intel Xeon).", "BoltzTraP2, band interpolation and Boltzmann transport, 3 runs (14 atoms, 12 bands): from 12 s (201 irreducible k-points) to 18 s (131 irreducible k-points) on 4 vCPUs (AMD EPYC), summing to 45 s.", "BoltzTraP2, band interpolation and search for valleys (14 atoms, 12 bands, 54 irreducible k-points): 2 s on 4 vCPUs (AMD EPYC).", "Together these used 2.0 vCPU-hours."]}}